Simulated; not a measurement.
{"formula": "FeBO3", "space_group": "R-3c", "property": "core-level binding energy in X-ray photoemission", "of": {"line": "O 1s"}, "method": {"name": "HSE06 without the valence electrons' spin–orbit coupling, with a core electron taken out of one atom in a supercell of 80 atoms, and the valence electrons relaxed (ΔSCF)", "program": "dft", "known_error": "In our tests without moments, this calculation in HSE06 missed 25 measured lines of B to Ti by 0.45 eV on average, mostly on the low side."}, "notes": ["The spins were started in the crystal's antiferromagnetic order, but without its U.", "Counted from the valence band's top, an energy tells as much of that top as of the atom's charge, and a spectrum that is counted from the Fermi level would lie higher.", "The energies are the calculation's own, with no measured line to set their scale. In the supercell, the DFT code's search for a lower state of the electrons was off. Satellites, vibrations and surfaces are left out.", "The remaining notes are on the crystal's structure and ground state.", "In our tests on oxides, the gap in r²SCAN with a U missed measured ones by 0.5 eV on average, and was about as often too wide as too narrow.", "r²SCAN+U can choose the wrong magnetic order, or give one to a crystal that really has none."], "values": {"binding_energy_from_the_valence_band_top_eV": 527.37, "counted_from": "the valence band's top"}, "structure": {"cell": {"a": 4.633, "c": 14.535}, "sites": [["Fe", "6b", 0, 0, 0], ["B", "6a", 0, 0, 0.25], ["O", "18e", 0.2972, 0, 0.25]], "relaxed_in": "r²SCAN+U (U = 2.5 eV on Fe)", "starting_structure": "a measured one from the Crystallography Open Database"}, "ground_state": {"method": "r²SCAN+U", "program": "dft", "energy_above_hull_meV_per_atom": 0, "magnetic_order": "antiferromagnetic"}, "notes_on_the_results": {"notes": ["The same calculation in plain r²SCAN gives 528.99 eV. Part of that difference is the core's own, and alike in all of the element's crystals.", "The hole leaves the supercell charged. The DFT code adds 0.39 eV for its periodic images, with the electrons' permittivity of 5.6 to 6.0 that it gives in PBEsol+U."]}, "run_times": {"this_property": ["HSE06 single point (10 atoms, 72 k-points, spin-polarised): 14 s on 16 vCPUs (AMD EPYC).", "PBEsol+U DFPT permittivity and Born charges with their ground state (10 atoms, 200 k-points, further k-points of its own for the field's response, spin-polarised): 19 s on 16 vCPUs (AMD EPYC).", "pydefect, image-charge correction: 2 s on 4 vCPUs (Intel Xeon).", "HSE06 ΔSCF core-level binding energy from a ground state and a core-hole run (80 atoms, 9 k-points, spin-polarised): 25 min on 32 vCPUs (AMD EPYC).", "r²SCAN+U single point (10 atoms, 72 k-points, spin-polarised): 7 s on 4 vCPUs (AMD EPYC).", "r²SCAN single point (10 atoms, 72 k-points, spin-polarised): 6 s on 4 vCPUs (AMD EPYC).", "r²SCAN ΔSCF core-level binding energy from a ground state and a core-hole run (80 atoms, 9 k-points, spin-polarised): 1.9 min on 16 vCPUs (AMD EPYC).", "Together these used 14 vCPU-hours."]}}